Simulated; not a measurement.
{"material": "amorphous In₆₂Si₂₃Ga₁₅ oxide", "family": "amorphous oxide semiconductors", "design": {"base": "In", "second": "Ga", "second_percent": 15, "third": "Si", "third_percent": 23, "fourth": null, "fourth_percent": 0}, "nominal_atomic_percent": {"Ga": 5.74, "In": 23.71, "O": 61.76, "Si": 8.8}, "method": "One cell of this glass, which learned potentials quenched from the melt and DFT then relaxed. One cell's values scatter about the glass's. Springs kept the hot anions from pairing. So fast a quench leaves more disorder than a real glass has, and the composition may really crystallise or unmix. VASP then calculated the cells in r²SCAN+rVV10 at one k-point, without spin. A cell counts as relaxed if no force is over 0.15 eV/Å. A learned potential proposes how the ions follow a strain or a field, and directions in which it slides are pinned. That can leave one cell's modulus a fifth too high. The moduli are Voigt's averages, an upper bound. Neighbours are counted within 1.32 times the cation's usual distance to its three nearest anions, and their means are over the cations. The mean bond length averages each kind of bond's median. The formation energy is from the elements' crystals and molecules, whose runs had their own cutoff and k-meshes, with no correction. The electrons' responses are plain r²SCAN's. ε∞ is from our DFT code, by perturbation theory on a 3×3×3 mesh, with the cells as VASP had relaxed them. The ions' part of κ is VASP's, with Born charges from a finite field at one k-point. The spectrum is VASP's, of independent electrons on a 3×3×3 mesh, with the empty bands raised by HSE06's shift. Tauc's line is fitted where α is 30,000 to 200,000 per cm, and no gap is given where it ends well below the cells' lowest transitions. The index is at 633 nm, from our DFT code's ε∞, with that spectrum's dispersion.", "check_against_measurements": {"summary": "Against measurements on dense films and bulk glasses of oxides and oxynitrides, this method's mean error, and its root-mean-square error in a change, were: density 1% low and 5% (45 cases); Young's modulus 18% low and 21% (29 cases); index 1% high and 3% (34 cases); dielectric constant κ 3% low and 37% (76 cases); Tauc gap 13% low and 23% (31 cases, and 1 with no value). Over amorphous materials of all sorts, they were 1% high and 2% for 50 bond lengths, and 1% high and 13% for 53 coordination numbers. No formation energy or thermal conductivity was compared. Those cases had ε∞ from VASP's finite field at one k-point, so the index and κ with our DFT code's ε∞ haven't been compared with measurements.", "properties": {"density": {"bar": "met", "least_change_taken_as_resolved": "12%"}, "Young's modulus": {"bar": "missed, with an error in a change of 21% (23% among films), against a bar of 11% and 64% for predicting no change", "least_change_taken_as_resolved": "26%"}, "refractive index": {"bar": "missed, with an error in a change of 4.1% among films, against a bar of 3.5% and 19% for predicting no change", "least_change_taken_as_resolved": "7%"}, "dielectric constant κ": {"bar": "missed, with an error in a change of 37% (45% among films), against a bar of 15% and 90% for predicting no change", "least_change_taken_as_resolved": "57%"}, "mean bond length": {"bar": "missed, with an error in a change of 2.7% among films, against a bar of 2% and 22% for predicting no change", "least_change_taken_as_resolved": "4%"}, "mean coordination number": {"bar": "missed, with an error in a change of 13% (15% among films), against a bar of 10% and 69% for predicting no change", "least_change_taken_as_resolved": "17%"}}}, "atoms_in_the_cell": {"Ga": 6, "In": 24, "O": 63, "Si": 9}, "density_g_per_cm3": 5.343, "youngs_modulus_gpa": 91.032, "mean_coordination": 4.949, "mean_bond_length_angstrom": 2.008, "formation_energy_ev_per_atom": -2.105, "static_dielectric_constant": 11.844, "refractive_index": 1.915, "bulk_modulus_gpa": 82.976, "shear_modulus_gpa": 34.556, "electronic_dielectric_constant": 3.54, "hse06_gap_between_levels_at_gamma_ev": 2.978, "failures": [], "structure_from_the_learned_potential": {"cubic_cell_side_angstrom": 11.135, "positions_angstrom": {"Ga": [[0.279, 2.039, 6.91], [1.243, 4.603, 5.538], [7.543, 7.09, 1.49], [8.273, 10.002, 0.288], [7.802, 9.36, 5.483], [10.195, 7.148, 5.745]], "In": [[7.662, 5.305, 9.631], [3.765, 2.159, 7.589], [1.286, 8.726, 9.895], [0.023, 5.297, 8.761], [0.721, 2.083, 3.29], [1.664, 7.07, 3.947], [5.016, 9.481, 10.912], [2.124, 7.23, 7.243], [5.979, 4.179, 7.102], [0.235, 10.102, 5.359], [5.869, 7.854, 7.398], [6.601, 0.34, 8.168], [5.464, 4.336, 0.766], [10.194, 10.838, 8.784], [3.701, 5.61, 9.246], [9.607, 5.225, 3.307], [8.949, 0.274, 2.953], [6.396, 1.338, 0.455], [10.214, 3.247, 0.45], [5.836, 9.363, 2.87], [9.233, 7.789, 8.845], [4.033, 1.238, 2.465], [4.226, 4.137, 4.206], [2.214, 9.048, 1.783]], "O": [[4.547, 10.79, 4.012], [10.363, 3.168, 7.927], [11.13, 1.517, 1.205], [4.126, 6.631, 7.47], [5.224, 10.894, 1.481], [4.102, 0.213, 8.062], [10.837, 0.332, 6.914], [1.748, 6.678, 9.29], [2.018, 0.028, 1.694], [0.66, 2.886, 5.333], [9.42, 6.967, 1.93], [7.951, 3.98, 7.84], [2.131, 1.668, 10.785], [0.445, 10.835, 10.447], [0.664, 3.75, 10.174], [4.586, 8.082, 1.639], [2.16, 10.904, 5.281], [2.632, 5.4, 4.656], [0.275, 8.477, 3.117], [10.774, 0.393, 3.89], [3.237, 3.563, 9.308], [0.914, 7.993, 5.747], [5.655, 2.772, 3.454], [6.305, 11.013, 10.147], [7.221, 3.111, 1.347], [6.691, 7.816, 5.494], [2.96, 9.277, 10.99], [5.862, 2.151, 7.665], [8.234, 0.547, 0.989], [9.477, 9.574, 1.7], [2.353, 6.858, 1.972], [10.917, 8.897, 8.463], [1.469, 5.128, 7.241], [2.995, 8.775, 3.847], [7.495, 10.161, 3.871], [4.119, 9.36, 6.248], [4.832, 9.026, 8.795], [4.09, 3.629, 6.24], [8.793, 3.277, 10.126], [8.312, 2.142, 3.595], [7.007, 5.742, 0.442], [8.74, 9.681, 9.734], [9.637, 6.023, 10.02], [2.29, 9.256, 8.049], [1.659, 2.02, 8.186], [10.035, 6.46, 7.389], [8.665, 6.378, 4.835], [0.0, 5.776, 4.643], [7.314, 7.107, 8.608], [4.086, 5.912, 0.121], [7.597, 4.699, 3.32], [5.665, 4.773, 9.148], [6.975, 8.765, 0.817], [4.611, 5.398, 2.488], [8.605, 1.243, 8.447], [0.371, 8.252, 0.603], [9.59, 8.945, 5.592], [2.749, 2.582, 3.311], [7.077, 9.835, 7.082], [6.73, 7.235, 3.146], [6.043, 5.347, 5.299], [10.729, 3.828, 2.342], [4.658, 2.436, 0.714]], "Si": [[1.871, 2.784, 9.655], [10.446, 8.289, 1.811], [8.883, 2.848, 8.526], [7.202, 3.13, 3.008], [1.147, 0.638, 0.435], [3.411, 9.998, 4.866], [7.043, 6.429, 4.578], [3.763, 9.819, 7.824], [3.904, 6.579, 1.6]]}}, "structure_relaxed_by_dft": {"cubic_cell_side_angstrom": 11.129, "positions_angstrom": {"Ga": [[0.287, 2.025, 6.901], [1.26, 4.594, 5.542], [7.548, 7.091, 1.479], [8.258, 10.012, 0.267], [7.795, 9.342, 5.47], [10.191, 7.13, 5.745]], "In": [[7.664, 5.296, 9.616], [3.758, 2.151, 7.608], [1.288, 8.725, 9.899], [0.024, 5.286, 8.77], [0.729, 2.076, 3.287], [1.661, 7.068, 3.956], [5.028, 9.472, 10.906], [2.116, 7.226, 7.249], [5.965, 4.164, 7.098], [0.234, 10.086, 5.342], [5.864, 7.833, 7.382], [6.605, 0.329, 8.164], [5.461, 4.343, 0.722], [10.197, 10.823, 8.766], [3.695, 5.609, 9.247], [9.603, 5.224, 3.302], [8.954, 0.288, 2.938], [6.392, 1.346, 0.447], [10.168, 3.237, 0.463], [5.833, 9.365, 2.876], [9.229, 7.786, 8.826], [4.039, 1.248, 2.46], [4.23, 4.142, 4.205], [2.244, 9.047, 1.785]], "O": [[4.549, 10.799, 4.016], [10.358, 3.173, 7.903], [11.097, 1.507, 1.213], [4.122, 6.621, 7.464], [5.227, 10.897, 1.481], [4.098, 0.209, 8.088], [10.829, 0.317, 6.896], [1.747, 6.673, 9.304], [2.007, 0.031, 1.705], [0.674, 2.875, 5.321], [9.423, 6.97, 1.927], [7.943, 3.981, 7.805], [2.122, 1.671, 10.802], [0.442, 10.829, 10.437], [0.634, 3.733, 10.179], [4.566, 8.09, 1.66], [2.155, 10.914, 5.289], [2.652, 5.413, 4.67], [0.26, 8.481, 3.146], [10.769, 0.395, 3.891], [3.221, 3.568, 9.312], [0.913, 7.988, 5.752], [5.653, 2.765, 3.44], [6.327, 10.994, 10.148], [7.229, 3.123, 1.335], [6.677, 7.8, 5.475], [2.973, 9.288, 10.979], [5.854, 2.147, 7.701], [8.232, 0.57, 0.979], [9.466, 9.578, 1.688], [2.351, 6.848, 1.988], [10.924, 8.881, 8.453], [1.472, 5.126, 7.249], [2.986, 8.784, 3.859], [7.496, 10.169, 3.861], [4.119, 9.368, 6.251], [4.839, 9.007, 8.794], [4.085, 3.596, 6.227], [8.778, 3.274, 10.098], [8.319, 2.163, 3.589], [7.01, 5.741, 0.428], [8.736, 9.675, 9.707], [9.627, 6.028, 10.027], [2.292, 9.244, 8.053], [1.652, 2.005, 8.2], [10.026, 6.432, 7.39], [8.659, 6.37, 4.826], [0.01, 5.764, 4.637], [7.311, 7.096, 8.595], [4.089, 5.943, 0.116], [7.573, 4.723, 3.311], [5.659, 4.75, 9.166], [6.962, 8.762, 0.802], [4.616, 5.38, 2.476], [8.604, 1.236, 8.42], [0.399, 8.267, 0.628], [9.583, 8.931, 5.601], [2.751, 2.596, 3.296], [7.067, 9.813, 7.076], [6.725, 7.239, 3.132], [6.027, 5.331, 5.29], [10.721, 3.824, 2.342], [4.654, 2.444, 0.703]], "Si": [[1.858, 2.783, 9.668], [10.445, 8.298, 1.823], [8.874, 2.845, 8.493], [7.197, 3.143, 2.998], [1.133, 0.637, 0.444], [3.412, 10.01, 4.873], [7.034, 6.406, 4.554], [3.765, 9.809, 7.832], [3.904, 6.575, 1.609]]}}, "run_times": ["r²SCAN response to a field in our DFT code, 4 runs (102 atoms): 26 to 28 s each on one H100."]}